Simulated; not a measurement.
{"formula": "Pd4Cu3Au", "space_group": "Pmma", "property": "Bader charges", "method": {"name": "r²SCAN, with Bader's analysis of the density", "program": "our DFT code", "known_error": "In our tests on over 100 crystals, our DFT code's and VASP's mean charges of an element differed by 0.01 e in the median, and by about 0.3 e at most, in perchlorates, where our DFT code's match a calculation with all the electrons."}, "notes": ["Sites are numbered by element in the order of the structure's list, and are given only where an element's atoms differ by 0.05 e or more.", "A Bader charge is not an oxidation state: in a salt it's usually smaller, and in an alloy it also counts how the atoms share the space.", "Our own script averages the atoms' charges, and gives any maximum of the density on a bond between two like atoms of a non-metal or metalloid to those atoms.", "Electrons between the atoms, as in an electride, count as an atom's unless the density has a maximum there.", "The values leave out spin–orbit coupling."], "values": {"mean_charges_e": {"Pd": -0.15, "Cu": 0.28, "Au": -0.24}, "charges_of_unlike_sites_e": {"Cu1": 0.29, "Cu2": 0.25, "Cu3": 0.3}, "mean_basin_volumes_Å3": {"Pd": 15.5, "Cu": 11.3, "Au": 16.9}}, "structure": {"cell": {"a": 8.825, "b": 5.609, "c": 4.56}, "sites": [["Pd", "4g", 0, 0.2405, 0], ["Pd", "4k", 0.25, 0.2421, 0.3682], ["Cu", "2c", 0, 0, 0.5], ["Cu", "2e", 0.25, 0, 0.8627], ["Cu", "2f", 0.25, 0.5, 0.869], ["Au", "2d", 0, 0.5, 0.5]], "relaxed_in": "r²SCAN", "starting_structure": "a calculated one from the Alexandria database"}, "ground_state": {"method": "r²SCAN", "program": "our DFT code", "energy_above_hull_meV_per_atom": 36, "magnetic_order": "none"}, "run_times": {"this_property": ["Our DFT code, r²SCAN single point with Bader charges (16 atoms, 384 k-points): 39 s on 16 vCPUs (Intel Xeon)."]}}